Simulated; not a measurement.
{"formula": "Mg3Ga2Sn", "space_group": "P4/mmm", "property": "plasma frequency and Fermi velocity", "method": {"name": "r²SCAN", "program": "The DFT code and BoltzTraP2 26.3.1", "known_error": "In our tests on 28 metals, its plasma frequencies missed the measured ones by 13% in the median and were mostly too high, most of all in the magnets Fe and FeSn, at 1.7 and 2.6 times the measured."}, "notes": ["BoltzTraP2 interpolated the bands from 7200 irreducible k-points. The sums over the Fermi surface are at 300 K, without spin–orbit coupling. The plasma frequency is Drude's, unscreened. All electrons are taken to have one mean free path λ, which isn't calculated. Correlations that make electrons heavier are left out."], "values": {"plasma_frequency_eV": 9.5, "rms_fermi_velocity_1e5_m_per_s": 14.0, "resistivity_times_mean_free_path_1e-16_ohm_m2": 7.95, "lowest_plasma_frequency_eV": 8.23, "highest_plasma_frequency_eV": 10.08, "resistivity_times_mean_free_path_along_best_axis_1e-16_ohm_m2": 7.32, "resistivity_times_mean_free_path_along_worst_axis_1e-16_ohm_m2": 9.6}, "structure": {"cell": {"a": 3.169, "c": 12.102}, "sites": [["Mg", "1a", 0, 0, 0], ["Mg", "2g", 0, 0, 0.3104], ["Ga", "2h", 0.5, 0.5, 0.1572], ["Sn", "1d", 0.5, 0.5, 0.5]], "relaxed_in": "r²SCAN", "starting_structure": "a calculated one from the Alexandria database"}, "ground_state": {"method": "r²SCAN", "program": "dft", "energy_above_hull_meV_per_atom": 102, "magnetic_order": "none"}, "notes_on_the_results": {"notes": ["The plasma frequency is 10.08 eV in the ab plane and 8.23 along c, with a root mean square of 9.50. On their own k-mesh, these sums have 0.36 states per eV and atom at the Fermi level.", "The resistivity times λ is 7.32 × 10⁻¹⁶ Ω m² in the ab plane and 9.60 along c, with a harmonic mean of 7.95."]}, "run_times": {"this_property": ["r²SCAN single point with band energies, 2 runs (6 atoms, 392 k-points): 11 s (bands at 77 k-points) and 15 s (bands at 180 k-points) on 4 vCPUs (AMD EPYC).", "r²SCAN single point with band energies, 11 runs (6 atoms, 392 k-points): from 8 s (bands at 408 k-points) to 22 s (bands at 2,400 k-points) on 16 vCPUs (AMD EPYC), summing to 2.4 min.", "BoltzTraP2, band interpolation and Boltzmann transport, 5 runs (6 atoms, 6 bands): from 10 s (180 irreducible k-points) to 73 s (2,736 irreducible k-points) on 4 vCPUs (AMD EPYC), summing to 2.2 min.", "BoltzTraP2, band interpolation and Boltzmann transport (6 atoms, 6 bands, 7,200 irreducible k-points): 5.3 min on 32 vCPUs (AMD EPYC).", "Together these used 3.6 vCPU-hours."]}}